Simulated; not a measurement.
{"material": "amorphous SiO₂/largely crystalline HfO₂ with an oxide layer of 50% Al and 50% Ta", "family": "dipole layers between amorphous silica and largely crystalline hafnia", "design": {"dopant": "Ta", "codopant": "Al", "share": 50}, "added_cations_1e14_per_cm2": {"Al": 3.63, "Ta": 3.63}, "method": "Learned potentials made this structure. NEP89 quenched the two films, and PET-MAD relaxed them, and then, with every mass set to 25 u, melted the middle of the stack at 5000 K, held it at 3200 K for 4.5 ps, cooled it to 1400 K in 9 ps and then to 100 K, and relaxed it. r²SCAN at 500 eV (PAW, Γ point, dipole correction) then relaxed it for up to 12 steps, towards 0.12 eV/Å. Atoms tagged 0 stayed where the potentials put them, and those tagged 2 moved as one body. The undoped stacks' and crystalline oxides' values were calculated beforehand in the DFT code, with the same PAW files. A threshold shift is the vacuum step of a blank, which is the same stack with a layer of HfO₂, less this stack's.", "check_against_measurements": "This method missed its check: for six elements, differences between mean shifts were 0.32 V off, where 0.25 was allowed and predicting no change gives 0.44. That supports a large change's direction, and not its size. The other quantities are unchecked. Measured with Al alone, in other stacks: +40 mV for each 10¹⁴/cm² (Suarez-Segovia et al., IEEE Electron Device Letters), and +0.12 V for 0.56 nm of its oxide (Zheng et al., IEEE Transactions on Electron Devices, 2022).", "limits": "There is no silicon channel, gate metal or fixed charge, and the layer was put at the interface by hand. The potentials have no explicit long-range electrostatics. PET-MAD's energies favour large dipoles more than r²SCAN's do, so it probably exaggerates differences between layers. The slab's free faces can set its gap. The melt's height is fixed by an assumed volume for each oxide, which the added thickness mostly repeats.", "note": "This is one small glass. Its step scatters from glass to glass by 0.6 to 1.2 V, depending on the layer, so only the mean of many is a prediction. A state's shares are as the DFT code divides it among the atoms, and another division would give other shares.", "zero_of_the_shifts": "The blank only adds HfO₂ to HfO₂, which should shift nothing, yet its vacuum step lies 0.26 ± 0.05 V from that of the stack with no layer, for an unknown cause. So the zero of these shifts is unsure by about that much, and those from the blank were mostly more negative than the measured ones.", "threshold_shift_of_all_cells_V": {"mean": 0.101, "standard_error": 0.066, "cells": 125, "mean_from_the_stack_with_no_layer": 0.368}, "r2SCAN": {"vacuum_step_hafnia_less_silica_eV": -1.724, "slab_gap_eV": 3.803, "highest_filled_state_shares": {"O": 0.95, "Si": 0.0, "Hf": 0.02, "Ta": 0.0, "Al": 0.02}, "lowest_empty_state_shares": {"O": 0.36, "Si": 0.0, "Hf": 0.14, "Ta": 0.5, "Al": 0.0}, "threshold_shift_V": 0.224, "largest_force_left_eV_per_angstrom": 0.115, "dopants": {"Al": {"effective_coordination_number": 3.9, "oxygen_bond_angstrom": 1.801, "share_of_its_oxygens_on_Si": 0.38, "share_of_its_oxygens_on_Hf": 0.56}, "Ta": {"effective_coordination_number": 4.71, "oxygen_bond_angstrom": 1.932, "share_of_its_oxygens_on_Si": 0.05, "share_of_its_oxygens_on_Hf": 0.74}}, "Si_O_Si_bridges": 42, "oxygens_on_one_Si": 12, "O_O_bonds": 0}, "structure_from_the_learned_potentials": {"cell_angstrom": [10.5, 10.5, 29.0], "elements": "O Si O O O O Si O O O Si O O O Si O O Si O Si O Si O O O Si O Si Si O Si Si O O O O Si O O O O O Si O O O O O Si Si Si Si O O O O O O O O Si O O Si Si Si O O Si O Si O O Hf O Hf Hf Hf Hf O Hf O Hf Hf O O Hf O Hf O Hf O Hf O O Hf O O O Hf O Hf O O O O O O O O O O Hf O O O O O O O O O O O Hf Hf Hf O Hf O O Hf O O O O Hf O Hf O Hf O O O Ta O O Al Al Ta O Al O O Al Ta O O O O O O O O O Ta O O", "tags": "010100001001101001000101011101000010001111011110110101011011111010010011112211221221121212112222111112212221122121222111122212211112121112222121111111111111111111111111", "positions_angstrom": [[2.121, 7.28, 5.141], [6.163, 8.693, 9.918], [10.264, 1.556, 7.876], [9.795, 4.56, 14.09], [2.691, 8.242, 7.63], [8.355, 8.876, 6.696], [4.831, 10.38, 6.025], [0.05, 10.174, 5.915], [9.284, 0.43, 11.209], [6.27, 8.581, 8.263], [0.687, 0.964, 6.652], [2.572, 9.25, 11.575], [1.53, 2.559, 9.815], [10.127, 7.461, 5.512], [1.401, 8.105, 11.355], [0.096, 8.623, 7.928], [5.405, 4.219, 6.291], [4.919, 5.826, 10.05], [1.073, 3.748, 7.481], [0.381, 2.865, 8.635], [3.674, 9.359, 5.446], [9.627, 4.359, 10.712], [3.021, 3.514, 5.618], [5.731, 4.864, 11.066], [0.8, 4.905, 5.157], [4.775, 7.222, 17.446], [4.818, 6.93, 15.864], [1.964, 9.787, 15.574], [0.868, 6.426, 5.725], [4.592, 2.495, 16.904], [1.425, 3.586, 5.906], [3.498, 0.993, 8.247], [4.831, 1.484, 5.551], [4.603, 10.494, 7.617], [8.425, 0.16, 15.925], [6.742, 6.724, 6.534], [9.913, 8.779, 6.466], [4.023, 2.496, 7.849], [3.008, 0.297, 9.574], [2.426, 3.86, 11.932], [7.688, 8.874, 10.561], [8.35, 5.262, 11.096], [6.857, 8.356, 6.778], [3.316, 5.606, 10.269], [0.54, 5.135, 10.742], [9.603, 3.651, 9.257], [5.429, 7.329, 10.388], [1.055, 6.288, 7.343], [2.066, 5.338, 11.301], [7.01, 5.008, 12.057], [1.317, 7.613, 8.233], [8.877, 9.38, 11.583], [0.813, 2.128, 5.502], [10.332, 8.578, 11.627], [2.126, 0.716, 7.395], [5.376, 10.056, 13.822], [3.526, 1.371, 11.638], [6.137, 9.443, 5.782], [9.555, 3.09, 11.761], [1.438, 7.578, 9.818], [3.643, 10.347, 10.972], [1.068, 1.497, 12.117], [1.881, 6.74, 12.161], [5.452, 5.758, 6.904], [9.986, 1.553, 12.117], [3.242, 7.932, 6.113], [4.287, 6.706, 6.297], [5.164, 9.833, 10.606], [4.372, 2.923, 6.306], [5.309, 5.519, 8.511], [2.206, 2.347, 11.348], [6.82, 6.234, 13.117], [3.162, 6.874, 17.732], [2.757, 3.236, 16.026], [2.571, 3.363, 21.838], [4.321, 4.778, 22.324], [2.708, 3.038, 19.651], [9.641, 3.061, 19.649], [4.321, 10.025, 22.337], [6.076, 5.89, 22.044], [4.201, 0.363, 18.134], [9.57, 3.36, 21.842], [0.821, 4.775, 22.324], [2.758, 8.255, 19.817], [7.812, 4.552, 20.122], [2.571, 0.638, 22.041], [0.835, 5.572, 18.49], [4.32, 8.651, 23.809], [9.609, 8.113, 19.796], [7.817, 3.402, 23.796], [6.617, 6.382, 15.062], [4.352, 7.17, 20.163], [9.572, 2.109, 23.426], [2.57, 8.612, 21.854], [4.318, 3.406, 23.795], [0.822, 10.023, 22.337], [6.346, 0.626, 17.839], [7.869, 1.918, 19.764], [7.612, 9.836, 20.077], [10.203, 1.111, 15.573], [2.914, 5.022, 15.364], [7.823, 4.775, 22.327], [0.821, 6.21, 23.855], [2.482, 1.578, 18.118], [4.322, 0.966, 23.854], [6.068, 3.365, 21.84], [6.069, 8.613, 21.854], [9.654, 1.5, 18.023], [4.408, 9.805, 20.167], [0.822, 0.965, 23.856], [0.824, 3.404, 23.794], [7.213, 3.658, 12.903], [2.572, 7.356, 23.433], [0.732, 4.488, 20.203], [7.827, 6.209, 23.857], [9.571, 0.632, 22.046], [6.073, 0.638, 22.043], [1.023, 7.202, 19.668], [4.505, 1.861, 19.575], [6.789, 3.737, 17.95], [0.785, 9.64, 20.282], [9.572, 5.888, 22.039], [9.569, 8.609, 21.852], [4.321, 6.211, 23.853], [5.924, 8.274, 19.82], [7.82, 10.023, 22.339], [6.072, 2.113, 23.424], [9.874, 4.127, 17.941], [0.89, 0.339, 18.676], [5.082, 8.771, 17.92], [6.114, 6.534, 18.196], [2.572, 2.114, 23.423], [2.568, 9.607, 18.39], [2.57, 5.89, 22.039], [4.372, 4.319, 20.17], [0.822, 1.968, 19.975], [6.006, 3.198, 19.756], [7.822, 0.964, 23.859], [9.573, 7.356, 23.433], [0.822, 8.651, 23.809], [6.073, 7.358, 23.435], [7.698, 7.293, 20.086], [7.817, 8.65, 23.81], [0.665, 2.905, 15.855], [6.336, 2.988, 16.258], [2.324, 4.194, 18.085], [0.724, 5.904, 16.421], [7.711, 5.906, 18.918], [8.642, 3.254, 13.754], [8.052, 0.412, 18.53], [8.375, 3.023, 15.592], [4.477, 0.841, 14.685], [2.107, 8.202, 15.412], [0.841, 10.304, 16.715], [2.501, 6.597, 15.975], [9.789, 4.654, 15.944], [8.214, 9.502, 13.076], [5.904, 4.453, 15.309], [6.202, 1.338, 15.157], [3.444, 2.213, 14.51], [9.47, 9.506, 18.398], [9.367, 1.586, 13.641], [1.104, 0.097, 14.439], [8.264, 5.755, 16.076], [9.386, 6.472, 18.575], [7.136, 9.992, 14.569], [7.037, 8.36, 15.366], [3.477, 10.443, 15.945]]}, "structure_after_r2SCAN": {"cell_angstrom": [10.5, 10.5, 29.0], "elements": "O Si O O O O Si O O O Si O O O Si O O Si O Si O Si O O O Si O Si Si O Si Si O O O O Si O O O O O Si O O O O O Si Si Si Si O O O O O O O O Si O O Si Si Si O O Si O Si O O Hf O Hf Hf Hf Hf O Hf O Hf Hf O O Hf O Hf O Hf O Hf O O Hf O O O Hf O Hf O O O O O O O O O O Hf O O O O O O O O O O O Hf Hf Hf O Hf O O Hf O O O O Hf O Hf O Hf O O O Ta O O Al Al Ta O Al O O Al Ta O O O O O O O O O Ta O O", "tags": "010100001001101001000101011101000010001111011110110101011011111010010011112211221221121212112222111112212221122121222111122212211112121112222121111111111111111111111111", "positions_angstrom": [[2.121, 7.28, 5.141], [6.164, 8.649, 9.911], [10.264, 1.556, 7.876], [9.734, 4.381, 14.061], [2.691, 8.242, 7.63], [8.355, 8.876, 6.696], [4.831, 10.38, 6.025], [0.05, 10.174, 5.915], [9.302, 0.348, 11.158], [6.27, 8.581, 8.263], [0.687, 0.964, 6.652], [2.581, 9.214, 11.559], [1.523, 2.549, 9.818], [10.127, 7.461, 5.512], [1.411, 8.065, 11.35], [0.096, 8.623, 7.928], [5.405, 4.219, 6.291], [4.915, 5.794, 10.049], [1.073, 3.748, 7.481], [0.381, 2.865, 8.635], [3.674, 9.359, 5.446], [9.625, 4.306, 10.721], [3.021, 3.514, 5.618], [5.71, 4.775, 11.021], [0.8, 4.905, 5.157], [4.688, 6.995, 17.406], [4.726, 6.723, 15.822], [1.87, 9.58, 15.51], [0.868, 6.426, 5.725], [4.5, 2.281, 16.842], [1.425, 3.586, 5.906], [3.498, 0.993, 8.247], [4.831, 1.484, 5.551], [4.603, 10.494, 7.617], [8.34, -0.018, 15.836], [6.742, 6.724, 6.534], [9.913, 8.779, 6.466], [4.023, 2.496, 7.849], [3.01, 0.271, 9.561], [2.431, 3.823, 11.932], [7.706, 8.806, 10.51], [8.334, 5.174, 11.122], [6.857, 8.356, 6.778], [3.311, 5.585, 10.271], [0.527, 5.099, 10.782], [9.603, 3.655, 9.244], [5.446, 7.284, 10.407], [1.055, 6.288, 7.343], [2.067, 5.302, 11.305], [6.976, 4.866, 12.029], [1.317, 7.613, 8.233], [8.883, 9.306, 11.534], [0.813, 2.128, 5.502], [10.333, 8.511, 11.618], [2.126, 0.716, 7.395], [5.285, 9.881, 13.733], [3.543, 1.338, 11.615], [6.137, 9.443, 5.782], [9.556, 2.999, 11.724], [1.444, 7.542, 9.815], [3.65, 10.312, 10.952], [1.084, 1.436, 12.099], [1.884, 6.706, 12.165], [5.452, 5.758, 6.904], [10.002, 1.468, 12.068], [3.242, 7.932, 6.113], [4.287, 6.706, 6.297], [5.169, 9.794, 10.594], [4.372, 2.923, 6.306], [5.309, 5.519, 8.511], [2.215, 2.312, 11.344], [6.776, 6.065, 13.114], [3.072, 6.671, 17.693], [2.672, 3.036, 15.961], [2.479, 3.116, 21.791], [4.229, 4.53, 22.277], [2.622, 2.812, 19.598], [9.559, 2.836, 19.597], [4.229, 9.778, 22.29], [5.983, 5.642, 21.997], [4.121, 0.139, 18.074], [9.478, 3.113, 21.795], [0.729, 4.528, 22.277], [2.674, 8.027, 19.76], [7.725, 4.328, 20.068], [2.478, 0.39, 21.994], [0.758, 5.356, 18.45], [4.228, 8.404, 23.762], [9.53, 7.899, 19.746], [7.725, 3.155, 23.75], [6.544, 6.193, 15.041], [4.267, 6.939, 20.114], [9.48, 1.862, 23.379], [2.478, 8.364, 21.807], [4.225, 3.158, 23.748], [0.73, 9.776, 22.29], [6.268, 0.4, 17.761], [7.786, 1.688, 19.731], [7.513, 9.611, 20.029], [10.121, 0.916, 15.515], [2.822, 4.824, 15.308], [7.731, 4.528, 22.28], [0.728, 5.962, 23.808], [2.404, 1.359, 18.07], [4.229, 0.719, 23.807], [5.976, 3.118, 21.793], [5.976, 8.366, 21.807], [9.565, 1.276, 17.987], [4.319, 9.568, 20.122], [0.73, 0.718, 23.809], [0.732, 3.157, 23.748], [7.166, 3.484, 12.83], [2.479, 7.109, 23.386], [0.643, 4.257, 20.15], [7.734, 5.962, 23.811], [9.479, 0.385, 21.999], [5.981, 0.391, 21.997], [0.939, 6.974, 19.635], [4.425, 1.633, 19.514], [6.696, 3.474, 17.902], [0.689, 9.407, 20.227], [9.48, 5.64, 21.993], [9.477, 8.362, 21.806], [4.229, 5.964, 23.806], [5.839, 8.04, 19.783], [7.728, 9.776, 22.292], [5.979, 1.866, 23.378], [9.806, 3.902, 17.894], [0.814, 0.124, 18.626], [4.997, 8.543, 17.878], [6.032, 6.3, 18.144], [2.48, 1.867, 23.376], [2.482, 9.393, 18.343], [2.478, 5.643, 21.992], [4.283, 4.08, 20.122], [0.738, 1.736, 19.928], [5.918, 2.968, 19.708], [7.729, 0.717, 23.812], [9.48, 7.109, 23.386], [0.729, 8.404, 23.762], [5.981, 7.111, 23.388], [7.615, 7.07, 20.053], [7.724, 8.402, 23.764], [0.584, 2.702, 15.813], [6.248, 2.782, 16.19], [2.248, 3.973, 18.038], [0.642, 5.709, 16.389], [7.632, 5.7, 18.889], [8.583, 3.087, 13.701], [7.962, 0.191, 18.492], [8.294, 2.836, 15.534], [4.38, 0.64, 14.627], [2.002, 7.992, 15.378], [0.767, 10.121, 16.657], [2.425, 6.395, 15.934], [9.711, 4.463, 15.908], [8.178, 9.403, 13.011], [5.826, 4.261, 15.262], [6.103, 1.146, 15.081], [3.333, 1.999, 14.45], [9.373, 9.28, 18.339], [9.355, 1.452, 13.579], [1.01, -0.124, 14.369], [8.188, 5.573, 16.042], [9.307, 6.258, 18.539], [7.048, 9.809, 14.485], [6.945, 8.175, 15.278], [3.388, 10.231, 15.887]]}, "run_times": ["melt and quench of 2 cells with the learned potential PET-MAD, 64 runs (168 atoms): 2,241 to 5,120 s each on 4 vCPUs (AMD EPYC, Intel Xeon).", "r²SCAN relaxation, 128 runs (168 atoms): 85 to 1,260 s each on 16 vCPUs (AMD EPYC, Intel Xeon).", "HSE06 single point, 3 runs (168 atoms): 426 to 1,190 s each on 16 vCPUs (AMD EPYC, Intel Xeon)."]}